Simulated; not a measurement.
{"formula": "Ba3AuAs", "space_group": "C2/m", "property": "orbital make-up of the electronic states", "method": {"name": "r²SCAN+rVV10, with Löwdin's projections of the states", "program": "our DFT code", "known_error": "In our tests on 61 crystals, our DFT code and VASP agreed within 0.05 eV on a centre and 1 point on a share nine times in ten, but another choice of orbitals often changes a share by 10 to 60% of itself, and typically moves a centre by 0.1 eV, or by 0.3 for an early metal's d and 0.7 for a metal's p."}, "notes": ["Our DFT code projects the states on free atoms' orbitals, made orthogonal by Löwdin's method, and our own script averages over energy, so counts and shares are approximate.", "A shell's centre is the mean energy of the middle 80% of its filled states, over all its element's atoms, and its marks are the means around their 10% and 90% points. Its count includes its share of the bonds, so a formally empty shell has one too.", "Energies are from the Fermi level, and states are counted down to −12 eV, or −17 for Ba 5p, As 4s and As 4p. A shell may have gaps between its marks, so its centre is a mean and needn't be a level. Weight in a distant band can pull a mark far out, and the centre too.", "Densities of states are of both spins, and are converged to about 5%, except beside narrow peaks and in dips. Those at the Fermi level are averaged over about 0.1 eV, so beside a steep edge they take in its tail.", "The rest of the states lies in shells that aren't named, such as most elements' outer s, or in no orbital, as between the atoms. Most metals' empty p shells aren't projected on, so their neighbours' counts and shares take in part of that weight.", "The empty d shell of Ba is projected on for the shares, and not for the counts.", "The d shell of Ba is wide enough to take in part of the neighbours' states, so its weight at the Fermi level can be too high.", "These states are calculated without spin–orbit coupling, which would split Au 5d and Ba 5p."], "caution": "The crystal's structure or ground state is in some doubt; see the notes after the results.", "values": {"filled_shells": {"Ba 5p": {"electrons_per_atom": 6.0, "centre_eV": -14.39, "lower_mark_eV": -14.8, "upper_mark_eV": -14.0}, "Au 5d": {"electrons_per_atom": 9.9, "centre_eV": -4.62, "lower_mark_eV": -4.8, "upper_mark_eV": -4.4}, "As 4s": {"electrons_per_atom": 1.8, "centre_eV": -9.97, "lower_mark_eV": -10.9, "upper_mark_eV": -9.7}, "As 4p": {"electrons_per_atom": 4.9, "centre_eV": -2.06, "lower_mark_eV": -2.9, "upper_mark_eV": -1.4}}, "states_at_the_fermi_level_per_eV_per_atom": 0.6, "mean_states_per_eV_per_atom_in_ranges_from_the_fermi_level": {"−1.5 to 0 eV": 0.28, "−0.3 to 0 eV": 0.52, "0 to 0.3 eV": 0.62, "0 to 1.5 eV": 0.84}, "shares_at_the_fermi_level_percent": {"Ba 5d": 65, "As 4p": 8, "Au 5d": 1, "As 4s": 1, "the rest": 25}, "states_at_the_fermi_level_per_eV_per_atom_of_its_element": {"Ba 5d": 0.64, "Au 5d": 0.022, "As 4s": 0.016, "As 4p": 0.25}}, "structure": {"cell": {"a": 16.667, "b": 5.645, "c": 9.657, "beta": 125.16}, "sites": [["Ba", "4i", 0.0864, 0, 0.4184], ["Ba", "4i", 0.2504, 0, 0.2379], ["Ba", "4i", 0.4036, 0, 0.0739], ["Au", "4i", 0.3412, 0, 0.6682], ["As", "4i", 0.1554, 0, 0.8134]], "relaxed_in": "r²SCAN+rVV10", "starting_structure": "a calculated one from the Alexandria database"}, "ground_state": {"method": "r²SCAN+rVV10", "program": "our DFT code", "energy_above_hull_meV_per_atom": 79, "magnetic_order": "ferromagnetic"}, "notes_on_the_results": {"notes": ["Within 1.5 eV of the Fermi level the density of states, per eV and atom and averaged over about 0.1 eV, is highest (1.08) at +1.20 eV. Unaveraged, it is under 0.002, as in a gap or a very light band, from about −1.38 to −0.98 eV.", "The remaining notes are on the crystal's structure and ground state.", "The crystal's relaxation moved far from the starting structure.", "DFT often gives a metal weak moments that the real one lacks, so this one's may not be real."]}, "run_times": {"this_property": ["Our DFT code, r²SCAN+rVV10 single point with density of states, 4 runs (10 atoms, 7×7×7 k-mesh, 14×14×14 k-mesh for the density of states, spin-polarised): 5.4 to 9.3 min each on 16 vCPUs (AMD EPYC), summing to 28 min.", "Of these, the runs added for the analysis of the shells (methods run: r²SCAN+rVV10) used 4.2 vCPU-hours.", "Of these, the runs added for the analysis of the Fermi level (methods run: r²SCAN+rVV10) used 3.4 vCPU-hours.", "A calculation may also rest on runs that weren't added for it."]}}